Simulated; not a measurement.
{"formula": "Rb2ReF6", "space_group": "P-3m1", "property": "refractive index and optical absorption", "method": {"name": "r²SCAN by independent particles, moved to HSE06's gap, without excitons, local fields, phonons or spin–orbit coupling", "program": "dft", "known_error": "We have no test on magnets, and in our tests on 54 other crystals with direct gaps over 1.2 eV, it missed the refractive index measured below the gap by 3% on average."}, "notes": ["In a magnet one shift for all transitions is crude, and those within an ion's own shell, which colour many such crystals, are missing. If p, d or f levels of Re form a band edge, spin–orbit coupling mixes them, which can brighten a weak or forbidden transition, though not one that parity forbids.", "Spin–orbit coupling, which is left out, may change the gap and this spectrum.", "The onsets share the error of HSE06's gap. In our one test on a magnet of a 4d or 5d metal HSE06's gap was about 2 eV wider than the measured one, and in 44 magnetic insulators of 3d metals it missed by 0.7 eV on average.", "The remaining notes are on the crystal's structure and ground state.", "With spin–orbit coupling a gap in r²SCAN is usually too narrow, so it needn't be nearer the real one than the gap without.", "The magnetic orders were compared without spin–orbit coupling, which is strong on Re, and can change which is lowest.", "r²SCAN can choose the wrong magnetic order, or give one to a crystal that really has none."], "caution": "Some of these results are doubtful; see the notes after them.", "values": {"refractive_index_at_long_wavelengths": 1.53, "electronic_permittivity": 2.34, "refractive_index_at_589_nm": 1.54, "refractive_index_at_589_nm_by_polarisation": {"across c": 1.55, "along c": 1.52}, "birefringence_at_long_wavelengths": 0.022, "birefringence_at_589_nm": 0.023, "abbe_number": 74, "onset_of_direct_absorption_at_1_per_μm_eV": 4.21, "onset_above_band_gap_eV": 0.07, "onset_of_direct_absorption_at_10_per_μm_eV": 8.18, "direct_absorption_at_589_nm_per_μm": 0, "efficiency_of_an_ideal_solar_cell_0.5_μm_thick_by_direct_absorption_percent": 0.0}, "structure": {"cell": {"a": 6.024, "c": 4.723}, "sites": [["Rb", "2d", "1/3", "2/3", 0.2935], ["Re", "1a", 0, 0, 0], ["F", "6i", 0.1586, 0.8414, 0.7762]], "relaxed_in": "r²SCAN", "starting_structure": "a calculated one from the Materials Project"}, "ground_state": {"method": "r²SCAN", "program": "dft", "energy_above_hull_meV_per_atom": 0, "magnetic_order": "antiferromagnetic"}, "notes_on_the_results": {"notes": ["Every transition is moved up by 1.47 eV, which makes the least direct gap 4.18 eV, as in HSE06. The band gap in HSE06 is 4.13 eV, and without phonons nothing is absorbed between the two.", "The transition across r²SCAN's least direct gap is forbidden or nearly so: its Kane energy 2|p|²/m is under 0.01 eV. No transition at that point up to 3.0 eV higher has a mean Kane energy of 1 eV.", "The polarisations' onsets lie close together: their spread, from where one reaches 1 per μm to where all do, is 0.03 eV.", "Up to 11 eV, the mean ε₂, smoothed by 0.1 eV, has peaks of 2.7 at 8.5 eV, 0.31 at 9.5 eV and 2.7 at 10.9 eV.", "The order of its spins splits polarisations that the given structure makes alike, so the spread of the onsets is unsure, and the birefringence may owe something to that order.", "The remaining notes are on the crystal's structure and ground state.", "Without a U, the gap in r²SCAN of a compound with moments on an open d shell can be several times too narrow."]}, "run_times": {"this_property": ["HSE06 single point with band energies (18 atoms, 30 k-points, bands at 7 k-points, spin-polarised): 47 s on 16 vCPUs (AMD EPYC).", "r²SCAN single point with independent-particle optics (18 atoms, 144 k-points, 146 bands, k·p interpolation between the k-points, spin-polarised): 46 s on 16 vCPUs (AMD EPYC).", "r²SCAN single point with independent-particle optics (18 atoms, 144 k-points, 1 k-point for the optics, 41 empty bands, spin-polarised): 39 s on 16 vCPUs (AMD EPYC).", "Together these used 35 vCPU-minutes."]}}